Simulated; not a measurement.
{"material": "amorphous Si₅₈Ca₃₃Zr₉ oxide", "nominal_atomic_percent": {"Ca": 12.36, "O": 62.55, "Si": 21.72, "Zr": 3.37}, "how_its_cells_were_made": "The learned potential PET-MAD-S 1.6 cooled 6 melts of about 100 atoms (starting temperature 3700 to 4300 K) at 81 to 94 K/ps, with its pressure corrected to DFT's, to 45% of their starting temperature, and then to 300 K in a few ps. VASP, in r²SCAN+rVV10 without spin, then relaxed each glass's atoms and volume at 0 K. Springs kept the hot anions from pairing. So fast a quench leaves more disorder than a real glass has, and the composition may really crystallise or unmix.", "cell": "Number 1 of 6. One cell's values scatter about the glass's.", "atoms_in_the_cell": {"Ca": 12, "O": 62, "Si": 22, "Zr": 3}, "structure": {"method": "A learned potential's quench, last relaxed in r²SCAN+rVV10 by our DFT code.", "cubic_cell_side_angstrom": 10.975, "positions_angstrom": {"Ca": [[2.33, 0.12, 10.08], [9.06, 8.13, 3.44], [6.26, 2.89, 6.76], [10.44, 1.03, 8.07], [6.44, 10.49, 4.28], [9.04, 7.99, 9.89], [1.43, 6.82, 4.64], [6.65, 7.49, 6.61], [5.38, 5.52, 3.02], [3.86, 1.86, 2.2], [9.17, 5.6, 1.41], [4.08, 6.79, 10.69]], "O": [[10.69, 1.98, 3.93], [8.07, 5.78, 3.41], [0.38, 8.08, 9.28], [5.53, 7.06, 1.39], [8.53, 3.47, 10.79], [1.99, 3.79, 1.95], [8.18, 1.21, 4.03], [10.87, 6.68, 2.71], [0.77, 6.56, 7.05], [10.66, 8.73, 1.14], [5.27, 6.31, 5.14], [5.12, 10.14, 8.19], [2.1, 4.13, 7.88], [1.66, 7.06, 0.55], [4.53, 7.55, 8.52], [2.71, 10.56, 3.74], [1.17, 1.56, 0.95], [2.16, 8.78, 5.7], [7.97, 9.13, 5.6], [4.92, 3.73, 1.25], [4.39, 10.28, 5.68], [10.04, 10.47, 3.11], [1.92, 8.23, 2.81], [5.54, 5.29, 7.5], [1.13, 3.72, 10.43], [0.81, 4.42, 4.32], [7.89, 3.1, 2.24], [10.38, 6.1, 10.51], [7.35, 6.85, 8.81], [6.49, 0.66, 6.34], [1.88, 10.22, 1.21], [1.83, 1.82, 8.63], [4.2, 3.82, 5.99], [9.38, 3.94, 5.05], [4.25, 1.53, 7.24], [3.12, 5.39, 3.66], [7.9, 5.79, 6.08], [6.2, 2.55, 10.03], [2.7, 2.67, 4.22], [6.32, 9.47, 0.48], [6.96, 8.76, 2.96], [9.19, 1.1, 1.0], [3.13, 6.12, 6.63], [2.02, 0.45, 6.09], [8.12, 7.56, 0.95], [4.24, 9.49, 2.0], [9.91, 9.58, 7.66], [8.45, 1.75, 8.67], [2.52, 9.46, 8.26], [6.94, 3.66, 4.56], [9.82, 0.14, 5.67], [7.51, 4.15, 8.5], [3.94, 9.22, 10.37], [3.68, 3.36, 9.9], [0.02, 10.85, 10.03], [2.08, 6.15, 9.3], [5.78, 1.59, 3.31], [4.38, 0.59, 0.39], [10.53, 8.49, 5.5], [10.37, 3.49, 1.49], [5.64, 5.11, 10.08], [0.49, 2.73, 6.32]], "Si": [[0.9, 3.12, 0.96], [4.53, 5.38, 6.2], [0.73, 7.68, 1.78], [2.77, 10.22, 5.34], [4.04, 9.02, 8.7], [5.1, 0.19, 6.92], [6.57, 5.47, 8.75], [2.18, 3.23, 9.29], [8.11, 4.94, 4.79], [4.82, 10.05, 0.55], [9.73, 0.68, 4.12], [2.23, 4.08, 3.55], [8.99, 2.64, 1.14], [0.79, 6.78, 10.15], [10.81, 3.26, 4.95], [9.44, 9.56, 6.09], [6.71, 8.16, 1.48], [7.15, 2.39, 3.51], [2.01, 5.76, 7.71], [2.69, 9.62, 2.43], [7.73, 2.86, 9.5], [5.12, 3.62, 10.65]], "Zr": [[0.79, 8.61, 7.36], [10.82, 10.81, 0.96], [2.59, 2.39, 6.35]]}}, "density": {"method": "The volume that VASP's r²SCAN+rVV10 gave after the learned potential's quench.", "known_error": "It was 4% from the measured density (root mean square) in 45 oxide glasses and dense films.", "g_per_cm3": 2.97}, "thermal_conductivity": {"method": "Calculated by the harmonic theory of Allen and Feldman, in r²SCAN+rVV10 without spin, by our plane-wave PAW DFT code. That relaxed the cell's atoms again at its volume, to 0.003 eV/Å, and found its force constants by perturbation theory, at 500 eV and Γ. They were interpolated to 4×4×4 wavevectors, with the long-ranged forces of the Born charges. A mode's diffusivity sums its couplings to the others by the heat flux, and we gave that sum's delta function a Gaussian's standard deviation of 1.3 meV, which is four spacings of the lower half of the modes. The modes have Bose–Einstein statistics, and the structure is frozen at every temperature. Anharmonicity, the long free paths of sound waves, any electrons' heat and a film's interfaces are left out.", "known_error": "It usually reads low, and it failed its check on films. For about 55 bulk oxide glasses at room temperature, it gave a median 0.8 of the measured value, and 0.65 to 1.1 for eight in ten. About a quarter of those were measured as diffusivities, which we multiplied by our own heat capacities. For 19 oxide and nitride films the median was 0.8 too, but that range was 0.5 to 1.6, and it predicted the changes between one laboratory's films no better than assuming none. In–Zn and In–Ga–Zn oxides read 0.45 to 0.75, and no oxide of Hf or Zr could be checked. Other temperatures are nearly unchecked, and the cold values can be much lower still, as Si₃N₄'s was at 100 K.", "at_300_k_w_per_m_k": 0.791, "along_x_y_and_z_at_300_k_w_per_m_k": [0.766, 0.72, 0.888], "by_temperature_w_per_m_k": {"100 K": 0.428, "150 K": 0.578, "200 K": 0.675, "250 K": 0.742, "300 K": 0.791, "400 K": 0.858, "500 K": 0.899, "600 K": 0.926}}, "dielectric_response": {"method": "Perturbation theory in r²SCAN+rVV10 by our DFT code, on a shifted 2×2×2 mesh, with the ions' part from the harmonic modes at Γ. One soft mode can dominate that part in a cell.", "known_error": "These weren't themselves checked against measurements. In 356 oxide cells both constants were a median 2% above those of a method in VASP, whose static constant erred by about 25% against measured oxides. That one was 1.6 to 1.8 times too high for five of nine films with much La or Zr, and only 0.4 to 0.6 of the four highest measured constants, those of Nb₂O₅, SrTa₂O₆, LaLuO₃ and a bismuth borate.", "electronic_dielectric_constant": 2.74, "static_dielectric_constant": 8.18, "mean_born_charges_e": {"Ca": 2.4, "O": -1.8, "Si": 3.14, "Zr": 4.5}}, "run_times": ["r²SCAN+rVV10 relaxation, perturbation theory with a field and Allen–Feldman sums in our DFT code (99 atoms): 402 s on 16 vCPUs (AMD EPYC)."]}